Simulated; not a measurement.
{"formula": "ZrAsSe", "space_group": "P4/nmm", "property": "plasma frequency and Fermi velocity", "method": {"name": "r²SCAN", "program": "The DFT code and BoltzTraP2 26.3.1", "known_error": "In our tests on 28 metals, its plasma frequencies missed the measured ones by 13% in the median and were mostly too high, most of all in the magnets Fe and FeSn, at 1.7 and 2.6 times the measured."}, "notes": ["BoltzTraP2 interpolated the bands from 405 irreducible k-points. The sums over the Fermi surface are at 300 K, without spin–orbit coupling. The plasma frequency is Drude's, unscreened. All electrons are taken to have one mean free path λ, which isn't calculated. Correlations that make electrons heavier are left out."], "caution": "The crystal's structure or ground state is in some doubt; see the notes after the results.", "values": {"plasma_frequency_eV": 4.83, "rms_fermi_velocity_1e5_m_per_s": 7.22, "resistivity_times_mean_free_path_1e-16_ohm_m2": 17.3, "lowest_plasma_frequency_eV": 1.28, "highest_plasma_frequency_eV": 5.84, "resistivity_times_mean_free_path_along_best_axis_1e-16_ohm_m2": 12.2, "resistivity_times_mean_free_path_along_worst_axis_1e-16_ohm_m2": 117}, "structure": {"origin_choice": 2, "cell": {"a": 3.85, "c": 8.039}, "sites": [["Zr", "2c", 0.25, 0.25, 0.2567], ["As", "2a", 0.75, 0.25, 0], ["Se", "2c", 0.25, 0.25, 0.6249]], "relaxed_in": "r²SCAN", "starting_structure": "a calculated one from the Alexandria database"}, "ground_state": {"method": "r²SCAN", "program": "dft", "energy_above_hull_meV_per_atom": 89, "magnetic_order": "none"}, "notes_on_the_results": {"notes": ["The plasma frequency is 5.84 eV in the ab plane and 1.28 along c, with a root mean square of 4.83. On their own k-mesh, these sums have 0.34 states per eV and atom at the Fermi level.", "The resistivity times λ is 12.2 × 10⁻¹⁶ Ω m² in the ab plane and 117 along c, with a harmonic mean of 17.3.", "The remaining notes are on the crystal's structure and ground state.", "The crystal lies 89 meV per atom above another structure of this formula, one from Alexandria in space group Immm."]}, "run_times": {"this_property": ["r²SCAN single point with band energies, 2 runs (6 atoms, 384 k-points): 15 s (bands at 72 k-points) and 17 s (bands at 168 k-points) on 4 vCPUs (Intel Xeon).", "r²SCAN single point with band energies, 3 runs (6 atoms, 384 k-points): from 6 s (bands at 405 k-points) to 21 s (bands at 320 k-points) on 16 vCPUs (Intel Xeon), summing to 37 s.", "BoltzTraP2, band interpolation and Boltzmann transport, 3 runs (6 atoms, 4 bands): from 7 s (72 irreducible k-points) to 7 s (405 irreducible k-points) on 4 vCPUs, summing to 21 s.", "Together these used 13 vCPU-minutes."]}}